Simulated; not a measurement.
{"formula": "MnHf(SO4)3", "space_group": "R3c", "property": "piezoelectric response", "method": {"name": "r²SCAN+U (U = 1.7 eV on Mn), from the Berry phases and stresses of strained cells, the Born charges and the vibrations at Γ, at 0 K, with those charges from Berry phases, and with the electronic permittivity in HSE06, in its magnetic order", "program": "dft", "known_error": "In our tests of r²SCAN on three crystals like wurtzite, d₃₃ was 2 to 20% from the measured one, and a soft crystal's coefficients, or those whose electrons' and atoms' parts largely cancel, can be much further off; none of those tests was on a magnet."}, "notes": ["Perturbation theory here doesn't take r²SCAN with spin, so the electronic permittivity, on which k² and g rest in part, is HSE06's. In our tests HSE06's electronic permittivity was 5% below the measured one in MnO, and 7 to 25% below PBEsol+U's in four oxides.", "The coefficients are the independent ones of one domain, in Voigt's notation, with x along a and y in the plane of a and b. e is for a held strain, and d for a free crystal. Both change sign in the inverted crystal.", "The values leave out spin–orbit coupling.", "The remaining notes are on the crystal's structure and ground state.", "In our tests on oxides of divalent Mn or Ni, the gap in r²SCAN with a U was mostly too narrow, by up to 1.8 eV.", "r²SCAN+U can choose the wrong magnetic order, or give one to a crystal that really has none."], "values": {"largest_longitudinal_e_C_per_m2": 0.12, "largest_longitudinal_d_pC_per_N": 2.0, "largest_shear_d_pC_per_N": 4.0, "size_of_hydrostatic_d_pC_per_N": 1.0, "largest_longitudinal_g_mV_m_per_N": 32.6, "largest_thickness_coupling_k2_percent": 0.3, "largest_shear_thickness_coupling_k2_percent": 0.5, "largest_clamped_film_e31f_C_per_m2": 0.15, "largest_harvesting_figure_GPa": 0.39, "e_C_per_m2": {"e15": 0.07, "e22": 0.11, "e31": -0.06, "e33": -0.07}, "d_pC_per_N": {"d15": 0.3, "d22": 2.0, "d31": -0.6, "d33": 0.1}, "elastic_constants_GPa": {"C11": 89.9, "C12": 38.8, "C13": 75.2, "C33": 110, "C44": 50.8, "C14": -14.9}}, "structure": {"cell": {"a": 8.633, "c": 23.951}, "sites": [["Mn", "6a", 0, 0, 0.0066], ["Hf", "6a", 0, 0, 0.2068], ["S", "18b", 0.0474, 0.3787, 0.273], ["O", "18b", 0.0636, 0.2228, 0.5611], ["O", "18b", 0.0566, 0.2162, 0.2558], ["O", "18b", 0.1251, 0.4669, 0.6227], ["O", "18b", 0.171, 0.4521, 0.3223]], "relaxed_in": "r²SCAN+U (U = 1.7 eV on Mn)", "starting_structure": "a guess, made by putting other elements into another crystal's structure, and relaxing or resizing it with learned potentials"}, "ground_state": {"method": "r²SCAN+U", "program": "dft", "energy_above_hull_meV_per_atom": 0, "magnetic_order": "antiferromagnetic"}, "notes_on_the_results": {"notes": ["The longitudinal e is largest in size along (x, y, z) = (0.00, 0.98, 0.21), at +0.12 C/m². Of that, −0.07 comes from the electrons with the atoms held, and +0.19 from the atoms' shifts, to which the vibration at 161 cm⁻¹ (81% O and 15% Hf, by kinetic energy) gives +0.10.", "A plate's most nearly longitudinal thickness vibration has a coupling k² of up to 0.3%, with the plate's normal along (x, y, z) = (0.00, 1.00, 0.01). Along it, the static permittivity with the cell held is 6.9, and the stiffness against stretching is 90 GPa. A shear thickness vibration's k² is up to 0.5%, with the normal along (x, y, z) = (0.60, 0.71, 0.36). Its motion is along (x, y, z) = (0.87, −0.05, −0.48), with an e of 0.11 C/m² in size and a stiffness at zero field of 35.2 GPa. The static permittivity along that normal is 6.9.", "In a film that its substrate holds in the plane, the transverse coefficient e₃₁,f, which is the charge on its faces for a stretch in the plane, is up to 0.15 C/m² in size, with the film's normal along (x, y, z) = (0.00, 0.93, 0.36). With that normal, e₃₁,f is −0.15 C/m² for a stretch along (x, y, z) = (1.00, 0.00, 0.00), against −0.11 for one across that. Of the −0.15, +0.11 comes from the electrons with the atoms held, and −0.26 from the atoms' shifts, to which the vibration at 161 cm⁻¹ (81% O and 15% Hf, by kinetic energy) gives −0.18. The harvesting figure e₃₁,f²/ε is up to 0.39 GPa, with the normal along (x, y, z) = (0.00, 0.93, 0.36), where the film's relative permittivity is 6.9.", "In size, the largest longitudinal d is 2.0 pC/N, along (x, y, z) = (0.00, −1.00, 0.04). The largest voltage coefficient g of a plate with electrodes on its faces, which is d over the free crystal's permittivity, both along its normal, is 32.6 mV m/N, along (x, y, z) = (0.00, −1.00, 0.04). The largest shear coefficient of any cut is 4.0 pC/N in size, with the field along a, and the shear in a plane that contains the field. The hydrostatic coefficient, which is the polarisation that an equal pressure on all sides gives, is 1.0 pC/N in size. For a field along the polar axis, in whichever sense gives the larger result, the least of the three principal strain coefficients is −0.1 pC/N. That is no further from zero than its error of 0.8 pC/N, so its sign isn't settled.", "For comparison, the crystal was relaxed again and calculated wholly in PBEsol, with a U of 3.9 eV on Mn. Its volume there is 0.4% larger. Its gap on the k-mesh is then 4.39 eV. That gives a largest longitudinal e of 0.13 C/m² and d of 2.0 pC/N. That relaxation, and any run in PBEsol with phonons or Berry phases, count in this record's times, but not in its values."]}, "run_times": {"this_property": ["r²SCAN+U finite-difference Γ-point phonons with their ground state (34 atoms, 25 k-points, spin-polarised): 28 min on 16 vCPUs (Intel Xeon).", "r²SCAN+U single point with Berry-phase polarisation, 40 runs (34 atoms, 3×3×3 k-mesh, spin-polarised): 17 to 64 s each on 16 vCPUs, summing to 28 min.", "HSE06 single point (34 atoms, 9 k-points, spin-polarised): 1.8 min on 16 vCPUs (Intel Xeon).", "HSE06 DFPT permittivity and Born charges with their ground state (34 atoms, 9 k-points, further k-points of its own for the field's response, spin-polarised): 11 min on 32 vCPUs (Intel Xeon).", "PBEsol+U single point (34 atoms, 25 k-points, spin-polarised): 33 s on 4 vCPUs (AMD EPYC).", "PBEsol+U single point (34 atoms, 108 k-points, spin-polarised): 32 s on 16 vCPUs (AMD EPYC).", "PBEsol+U relaxation (34 atoms, 25 k-points, spin-polarised, 7 steps): 29 s on 16 vCPUs (AMD EPYC).", "PBEsol+U single point with band energies, 3 runs (34 atoms, 108 k-points, spin-polarised): from 42 s (bands at 15 k-points) to 87 s (bands at 46 k-points) on 16 vCPUs (AMD EPYC), summing to 3.0 min.", "PBEsol+U DFPT Γ-point phonons, permittivity and Born charges with their ground state (34 atoms, 25 k-points, further k-points of its own for the field's response, spin-polarised): 2.9 min on 16 vCPUs (AMD EPYC).", "PBEsol+U single point with Berry-phase polarisation (34 atoms, 3×3×3 k-mesh, spin-polarised): 47 s on 4 vCPUs (Intel Xeon).", "PBEsol+U single point with Berry-phase polarisation, 4 runs (34 atoms, 3×3×3 k-mesh, spin-polarised): 20 to 52 s each on 16 vCPUs (Intel Xeon), summing to 2.1 min.", "Together these used 24 vCPU-hours."]}}